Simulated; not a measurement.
{"formula": "TiO2", "space_group": "C2/m", "property": "point defect", "of": {"defect": "Cl on O's site", "site": ["O", "4i", 0.133, 0, 0.5036]}, "method": {"name": "r²SCAN supercell at one k-point, searched from several starting structures in PBEsol, relaxed in VASP, given its energies by single points in our DFT code, corrected for its size, and set against HSE06's band edges", "program": "VASP 6.6.1 for the supercells' structures, with our DFT code for their energies, our DFT code for the band edges and the permittivity, and pydefect 0.10.1 for the correction", "known_error": "Twenty donors' levels were 0.15 eV from measured ones on average, but the seven deeper than 0.1 eV were 0.4 off and the worst 1.4; formation energies were 0.5 eV off for Schottky and Frenkel pairs, nearly all in halides, and a like calculation of neutral oxygen vacancies was 0.8 eV off. All those tests but the oxygen vacancies' had VASP's energies for the supercells, and not our DFT code's. The cells weren't relaxed again in our DFT code, which would usually change the energies only slightly. A capture's relaxation and emission peak are more sensitive to that."}, "notes": ["Only the nearest neighbours are listed, so longer bonds may be left out. In such a compound of Ti, HSE06's gap may be too wide as well as too narrow, and the levels' depths err with it. The edges' error also passes into the formation energies of charged states, and of those with a shallow or localised carrier.", "The remaining notes are on the crystal's structure and ground state.", "In a wide-gap oxide of Ti, V, Nb, Ta, Mo or W, the gap in r²SCAN is typically 0 to 15% below the measured edge of absorption, by our tests."], "caution": "Some of these results are doubtful; see the notes after them.", "values": {"host_band_gap_eV": 4.38, "stable_charges": [1, 0], "further_charges_may_be_stable": true, "transition_levels": [{"charges": "+1/0", "above_valence_band_eV": 3.95, "below_conduction_band_eV": 0.43, "kind": "electron localised at the defect"}], "formation_energy_with_fermi_level_at_valence_band_top_eV": {"+1": -2.81, "0": 1.14}, "formation_energy_with_fermi_level_in_mid_gap_eV": -0.62, "growth_for_these_energies": {"favours_the_defect": "most", "chemical_potentials_from_elements_at_0_K_eV": {"Cl": -1.89, "O": -3.98}, "in_equilibrium_with": ["solid TiCl₃ from the Materials Project", "solid Ti₅O₉"]}, "unpaired_electrons": {"+1": 0, "0": 1}, "capture_of_a_carrier": {"charge_before": 0, "captures": "hole", "zero_phonon_line_eV": 3.95, "relaxation_energy_eV": 0.56, "mean_phonon_energy_meV": 90, "huang_rhys_factor": 6.2, "classical_barrier_to_nonradiative_capture_eV": 5.15, "emission_peak_if_radiative_eV": 3.39, "emission_width_at_300_K_eV": 0.54}}, "structure": {"cell": {"a": 12.187, "b": 3.733, "c": 6.561, "beta": 107.01}, "sites": [["Ti", "4i", 0.1007, 0, 0.2097], ["Ti", "4i", 0.1944, 0, 0.7827], ["O", "4i", 0.0583, 0, 0.8705], ["O", "4i", 0.133, 0, 0.5036], ["O", "4i", 0.264, 0, 0.1531], ["O", "4i", 0.3615, 0, 0.7942]], "relaxed_in": "r²SCAN", "starting_structure": "a calculated one from the Materials Project"}, "ground_state": {"method": "r²SCAN", "program": "our DFT code", "energy_above_hull_meV_per_atom": 0, "magnetic_order": "none"}, "notes_on_the_results": {"notes": ["Charges from +1 to −1 were calculated, in a supercell of 96 atoms whose images lie 9.9 Å apart. There, at one mean-value k-point, away from Γ, VASP relaxed ten defect structures with PBEsol, and then, with r²SCAN, the best at each charge that the defect held. A relaxation stops, often at its first step in the second functional, once it is predicted to gain under 4 meV more in the first or 8 meV in the second, and that gain is counted. One that runs out of steps may have up to 50 meV left. The size correction (after Kumagai and Oba) uses a static permittivity of 26 to 32 by axis. Of three sites it is on the one that is lowest at a charge of +1, by 0.85 and 1.34 eV in PBEsol. Its other charges were started only there, and on another site its levels may differ. Of the four sites that O has, only three were calculated.", "Aligned by the mean electrostatic potential, HSE06's valence-band top lies 0.63 eV below r²SCAN's, and its conduction-band bottom 0.57 eV above r²SCAN's, whose gap is 3.18 eV with the supercell's settings. Unless it is said below, a deep level stays put while those edges move, so its depth changes by that edge's shift.", "The formation energies and levels are from single points in our DFT code with r²SCAN, at the same k-point, on the structures that VASP relaxed: the perfect cell's and the defect's at a charge of +1, and also as the trapped electron distorts it. The elements' energies are our DFT code's too, as the chemical potentials are. The structures, the spins, the orbitals that decide which states count and the relaxation that follows a capture are VASP's. So are r²SCAN's own gap and band edges above, and the energy by which the perfect crystal traps a carrier, which therefore compares only roughly with the energies here.", "At the level (+1/0) the electron is localised on a single Ti (one with 1 Cl and 5 O neighbours). Its energy is taken from the orbital that it fills, in the distorted cell with that orbital empty, since r²SCAN would spread it out, and moves with the conduction-band bottom from r²SCAN to HSE06. It isn't known whether the defect can turn negative, since no starting structure put a second electron into the first one's distortion.", "At a charge of +1, it has 2 Ti at 2.25 to 2.32 Å and 1 O at 2.68 Å, where O had 2 Ti at 1.76 to 1.85 Å and 1 O at 2.81 Å, and lies 0.4 Å off the site. At a charge of 0 the defect has the localised electron. 64% of its orbital is on one Ti. The Ti's 5 bonds to O, of 1.91 to 1.97 Å, lengthen by between 0.01 and 0.05 Å, and its bond to Cl, of 2.25 Å, lengthens by 0.04 Å.", "At a charge of 0 the defect can capture a hole from the valence-band top, which frees 3.95 eV. The atoms then move, by 0.8 amu^½ Å in mass-weighted distance, and give 0.56 eV to phonons, so the emission peaks at 3.39 eV. Of that relaxation, 0.26 eV is the correction for the cell's size, mostly for the ions' polarisation beyond it. The motion and its forces are only those within the cell. By the forces that set off that motion, the phonons' mean energy is 90 meV, and so the Huang–Rhys factor is 6.2. That makes the band 0.53 eV wide at half its height in the cold, and 0.54 eV at 300 K. The two states' parabolas cross 5.2 eV up, which is the classical barrier to capture without light. Any error in HSE06's gap passes into these energies. Stiff modes rule the phonons' mean energy, so the Huang–Rhys factor is a lower bound. The hole is taken from its band's edge, though by this method it first traps itself in this crystal, by 0.63 eV, which would lower the zero-phonon line by as much. In our tests in GaN, this method's emission peaks were 0.15 to 0.9 eV too low.", "At a charge of −1 the extra electrons spread widely from each of the search's usual starting structures that settled in PBEsol, whose conduction band lies too low. So four distorted starting structures were relaxed again at a k-point where that band lies 0.13 eV higher. None gave a settled structure with those electrons localised in the gap. A DX centre isn't ruled out.", "Cl₂ and O₂ are taken as no richer than at 1000 K and 1 bar, and all else is at 0 K. With the Fermi level less than 2.81 eV above the valence-band top its energy is below zero, so it would form until it had pushed the Fermi level back.", "Another form of this crystal is 2 meV per atom lower, so this one may be unstable to a distortion that this supercell can't hold."]}, "run_times": {"this_property": ["Our DFT code, r²SCAN single point, 4 runs: from 7 s (12 atoms, 72 k-points) to 53 s (96 atoms, 1 k-point, charged cell) on 4 vCPUs, summing to 2.3 min.", "Our DFT code, HSE06 single point with band energies (12 atoms, 36 k-points, bands at 6 k-points): 52 s on 16 vCPUs (AMD EPYC).", "Our DFT code, r²SCAN single point with band energies, 2 runs (12 atoms, 135 k-points): 7 s (bands at 4 k-points) and 17 s (bands at 18 k-points) on 4 vCPUs.", "Our DFT code, r²SCAN DFPT Γ-point phonons, permittivity and Born charges with their ground state (12 atoms, 72 k-points, further k-points of its own for the field's response): 17 s on 16 vCPUs (AMD EPYC).", "pydefect, finite-size charge corrections, 16 runs: 2 to 4 s each on 4 vCPUs, summing to 39 s.", "Its runs, timed or not, include those on the perfect crystal, and any on an element, but not those behind its hull of competing phases."]}}